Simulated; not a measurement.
{"formula": "La2CoIr", "space_group": "Amm2", "property": "electric field gradients and quadrupole couplings", "method": {"name": "r²SCAN", "program": "dft", "known_error": "These runs use the DFT code's usual PAW data, as the ground state did."}, "notes": ["The gradients are for atoms at rest. Vzz is the tensor's principal value of largest size. A coupling is the size of eQVzz/h, for the isotope's tabulated quadrupole moment Q (Stone, IAEA, INDC(NDS)-0833, 2021). A site's number counts its element's sites in the structure's order.", "Spin–orbit coupling is left out, which can move the gradients at and beside Ir. In our tests it moved some heavy elements' by next to nothing, and Bi's in Bi₂Se₃ by over half.", "The gradients are those of the magnetic state, whose order, uneven filling of the orbitals or slight distortion can give a site a gradient or an asymmetry that the structure's symmetry forbids. Where it makes a site's atoms differ, the largest is given. An NQR line leaves out the hyperfine field of that order, which would split it.", "The remaining notes are on the crystal's structure and ground state.", "r²SCAN puts the magnetic metals Cr, Fe and Co too low in energy beside many of their compounds, so one that has been made can seem unstable, most of all where that element is among its competing phases.", "r²SCAN can give a metal moments that are too large, or that the real one lacks, and can choose the wrong order."], "caution": "Some of these results are doubtful; see the notes after them.", "values": {"sites": {"La1": {"Vzz_1e21_V_per_m2": -3.92, "asymmetry": 0.51, "isotope": "139La", "quadrupole_coupling_size_MHz": 19.5, "highest_NQR_line_MHz": 4.07}, "La2": {"Vzz_1e21_V_per_m2": 5.1, "asymmetry": 0.17, "isotope": "139La", "quadrupole_coupling_size_MHz": 25.4, "highest_NQR_line_MHz": 5.42}, "Co": {"Vzz_1e21_V_per_m2": 1.43, "asymmetry": 0.78, "isotope": "59Co", "quadrupole_coupling_size_MHz": 14.5, "highest_NQR_line_MHz": 2.91}, "Ir": {"Vzz_1e21_V_per_m2": 20.4, "asymmetry": 0.89, "Vzz_axis": "along b", "isotope": "191Ir", "quadrupole_coupling_size_MHz": 402, "highest_NQR_line_MHz": 226}}}, "structure": {"cell": {"a": 4.091, "b": 4.083, "c": 11.625}, "sites": [["La", "2a", 0, 0, 0], ["La", "2b", 0.5, 0, 0.276], ["Co", "2a", 0, 0, 0.7026], ["Ir", "2b", 0.5, 0, 0.5649]], "relaxed_in": "r²SCAN", "starting_structure": "a calculated one from the Alexandria database"}, "ground_state": {"method": "r²SCAN", "program": "dft", "energy_above_hull_meV_per_atom": 163, "magnetic_order": "antiferromagnetic"}, "notes_on_the_results": {"notes": ["By Löwdin's projections in the DFT code, Ir's d orbitals hold 8.17 electrons, and dxy + dx²−y² − (dxz + dyz)/2 − dz² is −0.08, with z along the axis of Vzz. These counts move charge from anions to cations, so they compare only between sites with like neighbours, and to about 0.03 electron. A positive imbalance makes Vzz more positive, but uneven p orbitals, which aren't counted, often outweigh it.", "The gradient at Ir is less sure than the known error says.", "At La1, La2 and Co, a coarser mesh of k-points may change the gradient by up to a quarter, or by 0.04 × 10²¹ V/m² where it is small.", "Where the asymmetry is near 1, Vzz's sign and axis say little."]}, "run_times": {"this_property": ["r²SCAN single point with electric field gradients (8 atoms, 2,160 k-points, spin-polarised): 2.9 min on 16 vCPUs (Intel Xeon).", "r²SCAN single point with electric field gradients on a coarser k-mesh as a check (8 atoms, 1,080 k-points, spin-polarised): 2.1 min on 16 vCPUs (Intel Xeon).", "r²SCAN single point (8 atoms, 540 k-points, spin-polarised): 95 s on 16 vCPUs (Intel Xeon).", "Together these used 1.8 vCPU-hours."]}}